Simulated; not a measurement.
{"step": "H in the O vacancy + H on a nearby anion → the vacancy + H₂, in a cell of charge +2", "site": "a vacancy of O", "place": "0.2 Å into the amorphous HfO₂ from interface 1, amorphous InGa₃Zn₂O₈ under amorphous HfO₂", "stack": "amorphous HfO₂ on amorphous InGa₃Zn₂O₈", "series": ["the reactions of one O vacancy (at O113, a vacancy of O) in a stack of amorphous HfO₂ on amorphous InGa₃Zn₂O₈, by the reagent", "the step H in the O vacancy + H on a nearby anion → the vacancy + H₂, in a cell of charge +2, at the O vacancy of amorphous HfO₂ in a stack of amorphous HfO₂ on amorphous InGa₃Zn₂O₈, by its depth at interface 1, amorphous InGa₃Zn₂O₈ under amorphous HfO₂", "H in the O vacancy + H on a nearby anion → the vacancy + H₂, in a cell of charge +2, at the vacancy that O113 leaves in a stack of amorphous HfO₂ on amorphous InGa₃Zn₂O₈, and in stacks made from the same glass, by the channel's share of In among In and Ga"], "model": "The clean cell has 260 atoms and is 11.0 × 11.0 Å in the plane. It repeats 14 Å of amorphous InGa₃Zn₂O₈ and 12 Å of amorphous HfO₂, with no vacuum. The periodic stack has 14 Å of amorphous InGa₃Zn₂O₈ and 12 Å of amorphous HfO₂, with two abrupt interfaces and no hydrogen. Both glasses were melted and quenched together, with walls to keep their cations from mixing, on the learned potential NEP89, and then annealed on the learned potential PET-MAD, while a restraint kept the layers from polarising along the normal. This one was chosen from 8 that r²SCAN relaxed, by their energies, gaps, built-in fields and odd coordinations. It was quenched as InGaZnO₄, and Ga then replaced half of the In, evenly in depth and on the sites with fewer neighbours. r²SCAN aged it by keeping whichever of 601 local disturbances lowered it, and relaxed its atoms and its period at a fixed area. The glass rearranged on that replacement, with atoms moving by up to 2.3 Å, so a site may have other neighbours than in the InGaZnO₄ stack. It is one model of many possible local structures.", "method": "Plane-wave PAW DFT in our DFT code, with waves that fade out about a cutoff of 510 eV and end at 561, the one k-point (¼, ¼, ¼) and 0.01 eV of Gaussian smearing. A model of springs sketched routes for this step, with its possible partners and the sides from which they meet. A learned potential followed those, and proposed 4 routes. The meta-GGA r²SCAN took a single point at each one's top, and relaxed the ends of each, with all atoms free in a fixed lattice. It ran a climbing-image nudged elastic band of five inner images on 1 of them. The screened hybrid HSE06 then relaxed that route's ends and band again. The values in the double range-separated hybrid HISS are single points on HSE06's structures. A charge's periodic images are removed by this study's own solution of Komsa and Pasquarello's model for layered dielectrics. In each structure that model's Gaussian charge was moved across the layers by its fitted dipole over that charge, and by 4 Å at most. The dipole was fitted again there, and that correction is the one used unless it gave a lower energy. A band edge is the bulk's in the same functional, lined up by the potential in its layer. Every functional's start, top and end were solved with a search for lower electronic states. This is one step at one site of one model, and another mechanism can be lower. The energies have no vibrations, tunnelling or temperature.", "known_errors": "Against 10 measured activation energies of H₂'s reaction with dangling bonds and of the H's loss, with zero-point terms, HSE06 was 0.35 eV off on average (16% of their size). That missed our marks, but beat predicting no change between like cases. The others' mean misses were: HISS 0.36 eV (17%), r²SCAN 0.39 eV (18%). At the Si and Ge of a channel, its barriers counted from H₂ in the gas were on average 0.33 eV too low (21%), and its energies to free an H atom 0.48 eV too high (18%). Some of the measured barriers count from H₂ dissolved in the oxide, which could move that first error by 0.1 eV (6%) either way. Those are all in Si, SiGe, SiC or SiO₂, and no other material's, passivant's or step's energy was checked. In 162 cases drawn at random, a wider search from another seed found a top over 0.1 eV lower in r²SCAN for 11, by up to 1.05 eV (65% of its barrier). In 124 cases, VASP's r²SCAN barrier on the same structures differed by 0.01 eV on average (0.9%).", "notes": ["In HSE06 the program warned that an end may lie above its minimum, which would make the barrier from it too low.", "In r²SCAN another route's start, with the reactants placed otherwise, lies 0.61 eV under this one's, so the barrier from there is that much higher.", "In r²SCAN another route's end, with the products placed otherwise, lies 0.23 eV under this one's, so the barrier from there is that much higher.", "The two paths differ in whether Zn51–O95 and Zn58–O63 change, so some of the functionals' spread may come from that."], "conventions": "The reaction energy is the end's less the start's. Each is this route's own local minimum, with the reactants or the products side by side, and their lowest form can lie well under it. Atoms keep their numbers in the clean stack, but for added ones and the site's own H, which follow those, and z runs across the layers. Each near atom is given in one periodic image, so a bond may cross the cell's edge. An IAO charge is an atom's charge in our DFT code's intrinsic atomic orbitals. This thin cell's gap is wider than the bulk's, so it can hold a carrier on atoms that it would leave in a thick layer.", "bonds_in_HSE06": {"broken": ["Zn51–O95", "O114–H262", "Hf144–H261", "Hf178–H261", "Hf179–O193"], "formed": ["In23–O114", "H261–H262"]}, "barrier_eV": {"HSE06": 0.35, "HISS": 0.36, "r²SCAN": 0.29}, "reverse_barrier_eV": {"HSE06": 0.35, "HISS": 0.47, "r²SCAN": 0.33}, "reaction_energy_eV": {"HSE06": -0.01, "HISS": -0.1, "r²SCAN": -0.03}, "agreement_of_the_functionals": {"spread_of_the_barrier": "0.07 eV, or 20% of HSE06's barrier", "all_give_the_reaction_energy_one_sign": true}, "paths": {"HSE06": {"distance_along_it_angstrom": [0.0, 1.2, 2.09, 3.15, 4.47, 5.52, 6.78], "uncorrected_energy_eV": [0.0, 0.0, 0.36, 0.2, 0.16, 0.07, 0.0], "lengths_angstrom": {"In23–O114": [2.89, 2.97, 3.09, 3.08, 2.8, 2.3, 2.14], "In23–H261": [2.57, 1.91, 2.05, 2.67, 3.19, 3.47, 4.02], "Zn51–O95": [2.21, 2.14, 2.2, 2.29, 2.34, 2.43, 2.54], "O114–H262": [0.97, 0.97, 1.33, 1.93, 2.46, 2.81, 3.34], "Hf144–H261": [2.12, 2.35, 2.87, 2.81, 3.23, 3.42, 3.66], "Hf178–H261": [2.34, 2.97, 3.01, 2.98, 3.66, 3.87, 3.97], "Hf179–O193": [2.25, 3.1, 3.4, 3.3, 3.34, 3.36, 3.44], "H261–H262": [1.76, 1.59, 0.9, 0.76, 0.75, 0.75, 0.75]}}, "r²SCAN": {"distance_along_it_angstrom": [0.0, 1.17, 2.03, 2.98, 4.14, 5.4, 6.47], "uncorrected_energy_eV": [0.0, 0.02, 0.3, 0.15, 0.11, 0.03, -0.03], "lengths_angstrom": {"In23–O114": [2.88, 2.96, 3.09, 3.1, 2.83, 2.32, 2.19], "In23–H261": [2.61, 1.95, 2.06, 2.61, 3.09, 3.43, 3.95], "Zn58–O63": [2.27, 2.43, 2.43, 2.36, 2.42, 2.72, 2.89], "O114–H262": [0.98, 0.98, 1.33, 1.91, 2.32, 2.82, 3.3], "Hf144–H261": [2.12, 2.34, 2.87, 2.77, 3.11, 3.39, 3.63], "Hf178–H261": [2.32, 2.92, 2.99, 2.97, 3.5, 3.83, 3.94], "Hf179–O193": [2.27, 3.03, 3.37, 3.29, 3.29, 3.33, 3.42], "H261–H262": [1.74, 1.59, 0.91, 0.76, 0.75, 0.75, 0.75]}}}, "hydrogen's_vibrations_in_r²SCAN": {"moving_atoms_with_all_others_held": ["H261", "H262"], "harmonic_modes_per_cm": {"start": [598, 789, 824, 995, 1098, 3357], "top": ["497i", 509, 879, 1192, 1390, 2135], "end": [218, 488, 531, 558, 702, 4234]}, "zero_point_energy_to_add_eV": {"barrier": {"H": -0.097, "D": -0.068}, "reverse_barrier": {"H": -0.039, "D": -0.028}, "reaction_energy": {"H": -0.058, "D": -0.041}}}, "rates": {"about": "Estimates as (kT/h) exp(−barrier/kT), with any zero-point term above, and with no entropy or tunnelling. They are for atoms that already lie as at that end, so the supply of a reactant isn't in them. A barrier under 0.15 eV has none, nor has a path with no top between its ends, or an end that is held or that lies over a dip. The isotope ratio is from the harmonic partition functions of the modes above. An error of 0.1 eV is a factor of 18 at 125 °C, and of 6 at 400 °C.", "forward at 125 °C": {"log10_per_second": {"HSE06": 9.7, "HISS": 9.6, "r²SCAN": 10.5}, "spread_in_decades": 0.9, "rate_over_that_with_D_for_every_moving_H": 2.5}, "forward at 400 °C": {"log10_per_second": {"HSE06": 11.3, "HISS": 11.2, "r²SCAN": 11.7}, "spread_in_decades": 0.5, "rate_over_that_with_D_for_every_moving_H": 1.9}, "reverse at 125 °C": {"log10_per_second": {"HSE06": 9.0, "HISS": 7.5, "r²SCAN": 9.2}, "spread_in_decades": 1.7, "rate_over_that_with_D_for_every_moving_H": 2.3}, "reverse at 400 °C": {"log10_per_second": {"HSE06": 10.8, "HISS": 9.9, "r²SCAN": 11.0}, "spread_in_decades": 1.1, "rate_over_that_with_D_for_every_moving_H": 2.0}}, "electrons_in_HSE06": {"gap of amorphous InGa₃Zn₂O₈, eV": 2.86, "start": {"iao_charges": {"H261": -0.34, "H262": 0.37, "Hf144": 1.45, "Hf178": 1.48, "In23": 1.17, "O114": -0.83}}, "top": {"iao_charges": {"H261": -0.17, "H262": 0.2, "Hf144": 1.53, "Hf178": 1.54, "In23": 1.15, "O114": -0.88}}, "end": {"iao_charges": {"H261": 0.0, "H262": -0.01, "Hf144": 1.52, "Hf178": 1.55, "In23": 1.2, "O114": -0.97}}}, "ends_in_HSE06": {"start": [{"atom": "H261", "bonds_angstrom": {"Hf144": 2.122, "Hf178": 2.341}, "bond_angles_degrees": [96.2]}, {"atom": "H262", "bonds_angstrom": {"O114": 0.971}}, {"atom": "Hf144", "bonds_angstrom": {"O128": 2.041, "O91": 2.042, "O237": 2.059, "O193": 2.086, "H261": 2.122, "O212": 2.22, "O195": 2.26}}, {"atom": "Hf178", "bonds_angstrom": {"O88": 1.973, "O193": 2.039, "O117": 2.097, "O242": 2.13, "O137": 2.203, "O97": 2.31, "H261": 2.341}}, {"atom": "In23", "bonds_angstrom": {"O90": 2.058, "O259": 2.115, "O196": 2.197, "O212": 2.23, "O91": 2.286}}, {"atom": "O114", "bonds_angstrom": {"H262": 0.971, "Ga33": 2.032, "Zn51": 2.126, "Hf161": 2.268}, "bond_angles_degrees": [91.2, 102.3, 103.4, 104.1, 126.5, 132.8]}], "end": [{"atom": "H261", "bonds_angstrom": {"H262": 0.752}}, {"atom": "H262", "bonds_angstrom": {"H261": 0.752}}, {"atom": "Hf144", "bonds_angstrom": {"O193": 1.974, "O128": 2.006, "O91": 2.014, "O237": 2.06, "O212": 2.182, "O195": 2.197}}, {"atom": "Hf178", "bonds_angstrom": {"O88": 1.969, "O193": 1.976, "O137": 2.114, "O242": 2.124, "O117": 2.157, "O97": 2.348, "O252": 2.716}}, {"atom": "In23", "bonds_angstrom": {"O90": 2.093, "O114": 2.138, "O259": 2.194, "O91": 2.214, "O196": 2.322, "O212": 2.353}}, {"atom": "O114", "bonds_angstrom": {"Ga33": 1.908, "Zn51": 1.993, "In23": 2.138, "Hf161": 2.667}, "bond_angles_degrees": [90.3, 90.8, 92.3, 102.6, 108.2, 149.1]}]}, "near_atoms_in_HSE06_angstrom": {"start": {"H262": [-0.02, -0.32, 0.32], "H261": [0.86, 1.16, 0.72], "O114": [-0.58, -0.88, -0.24], "In23": [1.9, 0.08, -1.36], "Zn51": [-1.61, 0.52, -1.48], "O259": [1.99, -1.73, -0.26], "Ga33": [-0.19, -2.07, -1.83], "O257": [-2.46, 0.98, 0.14], "O137": [-0.65, -0.96, 2.49], "O196": [0.3, 1.11, -2.44], "Hf161": [-1.53, -2.32, 1.23], "O242": [1.86, -0.65, 2.38], "Hf178": [0.49, 0.85, 3.01], "O193": [1.45, 2.61, 2.64], "O209": [-1.35, -1.0, -2.76], "O91": [3.35, 0.53, 0.35], "O212": [2.38, 2.25, -1.28], "O213": [-0.82, -3.31, -0.66], "O117": [-1.32, 1.87, 2.73], "O79": [1.39, -1.91, -2.82], "Hf144": [2.6, 2.35, 0.93], "O227": [-0.48, 3.83, -1.68], "O95": [-2.5, 1.59, -3.19], "Zn58": [3.06, -2.7, -1.59], "O90": [3.73, 0.2, -2.3], "Zn57": [0.23, 4.34, 1.61], "O237": [1.86, 4.21, 0.48], "O97": [2.45, 0.9, 4.24], "O88": [-0.13, 1.2, 4.85], "O252": [0.85, -1.25, 4.98], "O85": [-1.08, 5.23, 0.5], "O128": [3.98, 2.58, 2.41], "O195": [4.43, 3.24, -0.06], "Hf179": [3.04, 3.07, 4.16]}, "top, those over 0.1 Å from the start": {"H262": [0.0, 0.0, 0.0], "H261": [0.55, 0.71, 0.07], "O114": [-0.82, -1.01, -0.27], "Zn51": [-2.0, 0.25, -1.44], "O257": [-2.58, 0.97, 0.19], "O196": [0.49, 1.1, -2.7], "Hf178": [0.43, 0.78, 3.07], "O193": [1.03, 2.34, 1.99], "O91": [3.24, 0.58, 0.36], "O213": [-0.65, -3.46, -0.68], "O117": [-1.43, 1.81, 2.85], "Hf144": [2.69, 2.45, 0.88], "O227": [-0.45, 3.75, -1.73], "Zn58": [2.98, -2.68, -1.67], "Zn57": [0.16, 4.15, 1.55], "O237": [1.93, 4.31, 0.47], "O97": [2.46, 1.08, 4.19], "O85": [-1.07, 5.13, 0.46], "O128": [3.87, 2.75, 2.48], "Hf179": [3.28, 3.22, 4.38]}, "end, those over 0.1 Å from the start": {"H262": [-0.84, 2.38, 0.6], "H261": [-0.82, 2.86, 0.02], "O114": [-0.12, -0.71, -0.45], "In23": [1.74, 0.01, -1.21], "Zn51": [-1.45, 0.48, -1.33], "O259": [2.26, -1.88, -0.23], "Ga33": [-0.29, -1.99, -1.86], "O257": [-2.6, 0.76, 0.15], "O137": [-0.56, -1.05, 2.51], "O196": [0.23, 1.2, -2.52], "O242": [1.95, -0.71, 2.47], "Hf178": [0.48, 0.7, 3.08], "O193": [1.06, 2.24, 1.98], "O209": [-1.46, -0.93, -2.79], "O91": [3.13, 0.55, 0.43], "O213": [-0.99, -3.22, -0.7], "O117": [-1.41, 1.72, 2.84], "O79": [1.3, -1.94, -2.87], "Hf144": [2.71, 2.45, 0.92], "O95": [-2.6, 1.64, -3.27], "Zn58": [2.88, -2.71, -1.83], "O90": [3.54, 0.19, -2.26], "Zn57": [0.2, 4.24, 1.51], "O237": [1.95, 4.33, 0.54], "O97": [2.51, 1.04, 4.21], "O128": [3.93, 2.71, 2.48], "Hf179": [3.33, 3.18, 4.38]}}, "run_times": ["r²SCAN relaxation in our DFT code (260 atoms): 227 s on 16 vCPUs (AMD EPYC).", "r²SCAN single point with a search for lower states in our DFT code, 4 runs (260 to 261 atoms): 201 to 310 s each on 32 vCPUs (AMD EPYC).", "sketches of the reaction's routes from a model of springs: 5 s on 2 vCPUs (AMD EPYC).", "searches for saddles and their ends with a learned potential, and not DFT (261 atoms): 39 s on one shared H100.", "r²SCAN single point in our DFT code, 4 runs (261 atoms): 96 to 123 s each on 16 vCPUs (AMD EPYC).", "r²SCAN relaxation of a reaction's end in our DFT code, 8 runs (261 atoms): 266 to 433 s each on 16 vCPUs (AMD EPYC).", "r²SCAN elastic band in our DFT code (261 atoms): 1,078 s on 32 vCPUs (AMD EPYC).", "HSE06 relaxation in our DFT code (260 atoms): 405 s on 32 vCPUs (AMD EPYC).", "HSE06 single point with a search for lower states in our DFT code (260 atoms): 1,134 s on 32 vCPUs (AMD EPYC).", "HSE06 relaxation of a reaction's end in our DFT code (261 atoms): 37 s on one H200.", "HSE06 relaxation of a reaction's end in our DFT code (261 atoms): 30 s on one H100.", "HSE06 elastic band in our DFT code (261 atoms): 168 s on one H200.", "HSE06 single point with a search for lower states in our DFT code (261 atoms): 67 s on one H200.", "HSE06 single point with a search for lower states in our DFT code, 2 runs (261 atoms): 66 to 67 s each on one H100.", "HISS single point with a search for lower states in our DFT code, 3 runs (261 atoms): 81 to 118 s each on one H200.", "HISS single point with a search for lower states in our DFT code (260 atoms): 1,857 s on 32 vCPUs (Intel Xeon).", "r²SCAN displacements of hydrogen in our DFT code, 3 runs (261 atoms): 643 to 709 s each on 16 vCPUs (AMD EPYC, Intel Xeon)."]}